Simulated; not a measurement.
{"formula": "NaBa3Os2O9", "space_group": "P6_3/mmc", "property": "magnetic ordering temperature, exchange couplings and magnons", "method": {"name": "r²SCAN linear response, with a classical Monte Carlo", "program": "The DFT code and UppASD 6.0.2"}, "notes": ["These values belong to the calculated collinear order, which may well not be the real one, and another order would have others.", "The spins are turned slightly, with all the electrons free to relax, and the energy is mapped on E = −Σ J e·e over pairs of unit vectors, so a positive J favours parallel spins.", "The Curie–Weiss temperature is much rougher than an ordering temperature, and can have the wrong sign where couplings compete.", "A coupling's neighbours are the number of such pairs that an atom of its first site has, on average.", "An element's sites are numbered as they come in the structure.", "The values leave out spin–orbit coupling.", "The remaining notes are on the crystal's structure and ground state.", "A real form can lie above another if it is made at high pressure or temperature. DFT can also misrank two forms, as r²SCAN puts rutile above anatase, and hcp Co above bcc.", "Without a U, r²SCAN can turn an insulating oxide or halide with moments into a metal.", "The magnetic orders were compared without spin–orbit coupling, which is strong on Os, and can change which is lowest.", "r²SCAN can give a metal moments that are too large, or that the real one lacks, and can choose the wrong order."], "caution": "Some of these results are doubtful; see the notes after them.", "values": {"curie_temperature_K": 33, "mean_field_temperature_K": 59, "curie_weiss_temperature_K": 59, "model_keeps_the_order": true, "magnon_bandwidth_meV": 42, "spin_wave_stiffness_meV_Å2": 94, "exchange_stiffness_pJ_per_m": 0.52, "mean_spins_with_what_they_induce_μB": {"Os": 1.5}, "chief_couplings": [{"pair": "Os–Os", "distance_Å": 2.5, "neighbours": 1, "J_meV": -7.68}, {"pair": "Os–Os", "distance_Å": 5.76, "neighbours": 3, "J_meV": 1.15}, {"pair": "Os–Os", "distance_Å": 5.9, "neighbours": 6, "J_meV": 1.68}, {"pair": "Os–Os", "distance_Å": 6.41, "neighbours": 6, "J_meV": 0.89}, {"pair": "Os–Os", "distance_Å": 7.91, "neighbours": 6, "J_meV": 0.55}]}, "structure": {"cell": {"a": 5.9, "c": 14.281}, "sites": [["Na", "2a", 0, 0, 0], ["Ba", "2b", 0, 0, 0.25], ["Ba", "4f", "1/3", "2/3", 0.0883], ["Os", "4f", "1/3", "2/3", 0.6624], ["O", "6h", 0.5082, 0.0164, 0.25], ["O", "12k", 0.18, 0.36, 0.5913]], "relaxed_in": "r²SCAN", "starting_structure": "a measured one from the Crystallography Open Database"}, "ground_state": {"method": "r²SCAN", "program": "dft", "energy_above_hull_meV_per_atom": 14, "magnetic_order": "ferromagnetic"}, "notes_on_the_results": {"notes": ["An oxide or a halide without a gap is often a false metal, whose couplings can be far from the real crystal's.", "In this calculation it is a metal. The moment on O2 (0.13 μB) counts as induced, and not as a spin. Induced moments are by Hirshfeld's partitioning.", "All of one atom's couplings add up to: Os +15.2 meV. The model fades them out between 12 and 24 Å, and each sum is of the faded ones, though the chief couplings are given whole.", "In the model this order is stable against every small turn, so no spiral, canting or other order lies lower.", "Couplings that oppose this order cancel 36% of those that favour it. The Monte Carlo's figure is sensitive to errors in that share.", "The magnons are from linear spin-wave theory without anisotropy. Their stiffness is the geometric mean of three principal values that run from 16 to 220 meV Å². The higher magnons would be broadened by the electrons' spin flips.", "The response is on a k-mesh of 324 points, with a smearing of 0.1 eV.", "A metal's distant couplings converge slowly. In our test on 142 metals of up to 16 atoms, by the force theorem, a k-mesh 1.5 times as fine, with the couplings faded out by 36 Å, changed the mean-field temperature by a median 1%. It changed those stiffnesses and magnon speeds that we would give as values by a median 3%, and one in ten by over 14%, and it reversed the order's stability against small turns in 9 of the metals.", "The remaining notes are on the crystal's structure and ground state.", "The crystal lies 14 meV per atom above another structure of this formula, one from Alexandria in space group P-3m1.", "The Os ions lie on a symmetry axis and, by a rough count from the net moment, may have their d level partly filled. Uniform strains that split it led to no clearly lower state, but no run started from a Jahn–Teller distortion that alternates from ion to ion. So r²SCAN could have missed a gap that needs such a distortion, or an order of the orbitals or charges.", "The ground state's Fermi level lies about 0.3 eV below a gap of about 0.6 eV, with 2 holes between them for every 30 atoms.", "Spin–orbit coupling takes the ground state's density of states at the Fermi level from 0.31 to 0.38 per eV per atom."]}, "run_times": {"this_property": ["r²SCAN single point with exchange couplings (30 atoms, 324 k-points, spin-polarised): 4.8 min on 16 vCPUs (Intel Xeon).", "UppASD, classical Heisenberg Monte Carlo temperature scan with the model's ground state and spin waves (4 spins and 1,048 couplings per cell, supercells of some thousands of spins): 9.9 min on 2 vCPUs (Intel Xeon).", "Together these used 96 vCPU-minutes."]}}